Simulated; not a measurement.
{"subject": "Segregation of Al in place of Si to the coincidence interface of C54 TiSi2(001) with two sheets of graphene", "series": ["Guests in place of Si at the coincidence interface of C54 TiSi2(001) with two sheets of graphene, in which the guest changes", "Al in place of Si at the interfaces of TiSi2 (C54), in which the other material or the faces that meet changes"], "method": "Plane-wave PAW r²SCAN+rVV10, at a cutoff of 390 eV, with no spin–orbit coupling, zero-point energy or entropy. The periodic cell has 111 sites and one guest for every 0.59 nm² of the interface, 8.2 Å from its images. Its size is fixed, and its second interface, whose atoms are held, is 16.0 Å away across the TiSi2. The learned potential PET-MAD proposed forms at the interface from 84 starts. r²SCAN+rVV10 relaxed 7 of those forms, mostly the likeliest to be lowest. The perfect crystal, in a cell of 96 sites, was searched likewise. Throughout, the perfect crystal included, the guest replaces one Si atom. It may prefer another sort of site, which isn't compared here. A guest beside a vacancy wasn't tried, and a large one may lie lower there. Nor was it tried on the sites of the C or inside that, where it may lie lower. Relaxations ran to 0.015 eV/Å, looser than the program's default, on 6 k-points with a Gaussian smearing of 0.25 eV. Each energy is a single point on 41 k-points, at a smearing of 0.15 eV, with a search for lower electronic states, extrapolated to no smearing. In those the program solves a few k-points and interpolates to the rest, which isn't its default, and the search's trials take a coarser mesh. The other cells' meshes are about as dense. The other methods are such single points on r²SCAN+rVV10's lowest structures, scaled to their own volume of TiSi2: rev-vdW-DF2 (390 eV, lengths × 1.0059) and RPBE+D4 (390 eV, lengths × 0.9936). Neighbours are an element's atoms up to 1.25 times as far as its nearest. A segregation energy is a form's energy less that of the guest's lowest form in the perfect crystal, so a negative one means that the interface binds it. Whether the guest would dissolve or precipitate isn't tested.", "known_errors": "In our tests on 6 cases at interfaces, twice the area moved the lowest segregation energy by 0.04 eV on average (8% of the mean size, and at most 0.11 eV), and the change in the work of separation by 0.07 eV on average (8% of the mean size, and at most 0.18 eV). Harder searches on other potentials found a form over 0.05 eV lower, in the bulk or at the interface, in none of 20 random cases, and on the faces in 4 of 20. None of those tests had a compound wire or SiO2. ", "lab_check": "Too few measurements could be compared to pass or fail our segregation energies at interfaces. Against the only one, a loosely measured enthalpy at Al's interface with Al₂O₃, r²SCAN bound the guest too weakly, by 57% of the measured size.", "clean_interface": {"method": "r²SCAN+rVV10", "surface_cells_of_wire_and_partner": [1, 4], "angle_between_their_shortest_lattice_vectors_deg": 0.1, "wire_strain_percent": 0, "partner_principal_strains_percent": [-2.8, -3.4], "wire_thickness_A": 16.0, "partner_thickness_A": 6.6, "wire_atoms_in_a_full_layer": 9, "wire_atoms_added_at_the_interface": 0, "wires_outer_layers": [{"atoms": 1, "spacing_from_the_partners_first_layer_A": 2.15}, {"atoms": 8, "spacing_from_the_partners_first_layer_A": 3.26}], "pairs_across_the_interface": {"Si-C": {"shortest_A": 3.19}, "Ti-C": {"shortest_A": 2.44, "within_2.83_A": {"pairs_per_nm2": 10.2, "mean_A": 2.48}}}, "parted_face": "The faces keep the interface's own arrangement or number of atoms, so they aren't both perfect.", "work_of_adhesion_against_a_perfect_face_J_m2": 0.44, "work_of_parting_one_layer_within_the_wire_J_m2": 3.76, "found_by": "learned potentials' searches over translations and the number of the wire's formula units, with the lowest forms relaxed in r²SCAN+rVV10. The orientation and termination were chosen, and the interface was kept sharp.", "antisites": "The clean interface already has Si on a site of the crystal's Ti (2.0 Å from the plane). Sites here are named by their atoms in the clean cell. So a guest or vacancy in such an atom's place is really on the other sublattice, and its binding includes that antisite's removal, while the other element in its place restores the crystal's order."}, "in_the_perfect_crystal": [{"form": "in place of Si", "r²SCAN+rVV10": {"site_without_the_guest": {"neighbours": "5 Si at a mean 2.65 Å and 5 Ti at a mean 2.66 Å", "Voronoi_volume_A3": 13.9}, "guest_to_neighbours_A": {"Si": [2.54, 2.55, 2.71, 2.73, 2.73, 3.14, 3.14, 3.16, 3.16], "Ti": [2.6, 2.6, 2.78, 2.78, 2.81]}, "guest_Voronoi_volume_A3": 14.2, "largest_move_of_the_host_A": 0.07, "guest_Bader_charge_e": 0.99}}], "at_the_interface": [{"form": "in place of Si, 2.0 Å from the plane", "such_places_per_nm2": 1.7, "r²SCAN+rVV10": {"site_without_the_guest": {"neighbours": "5 Si at a mean 2.67 Å and 3 Ti at a mean 2.81 Å", "Voronoi_volume_A3": 18.3}, "guest_to_neighbours_A": {"Si": [2.5, 2.54, 2.68, 2.71, 2.81, 2.81], "Ti": [2.73, 2.99, 3.21]}, "guest_Voronoi_volume_A3": 18.4, "largest_move_of_the_host_A": 0.23, "guest_Bader_charge_e": 1.17, "segregation_energy_eV": -0.58}}, {"form": "in place of Si, 1.7 Å from the plane", "such_places_per_nm2": 1.7, "r²SCAN+rVV10": {"site_without_the_guest": {"neighbours": "4 Si at a mean 2.68 Å and 3 Ti at a mean 2.58 Å", "Voronoi_volume_A3": 17.4}, "guest_to_neighbours_A": {"Si": [2.54, 2.65, 2.7, 2.73, 3.1], "Ti": [2.61, 2.67, 2.96], "C": [3.35, 3.4, 3.45, 3.56, 3.58, 3.61, 3.9, 3.99, 4.11]}, "guest_Voronoi_volume_A3": 18.1, "largest_move_of_the_host_A": 0.14, "guest_Bader_charge_e": 0.9, "segregation_energy_eV": -0.31}}, {"form": "in place of Si, 1.6 Å from the plane", "such_places_per_nm2": 1.7, "r²SCAN+rVV10": {"site_without_the_guest": {"neighbours": "4 Si at a mean 2.72 Å, 4 Ti at a mean 2.65 Å and 9 C at a mean 3.61 Å", "Voronoi_volume_A3": 16.3}, "guest_off_that_site_A": 0.36, "guest_to_neighbours_A": {"Si": [2.62, 2.66, 2.68, 2.69, 2.98], "Ti": [2.69, 2.72, 2.77, 2.99], "C": [3.04, 3.17, 3.33, 3.52, 3.61]}, "guest_Voronoi_volume_A3": 16.8, "largest_move_of_the_host_A": 0.21, "guest_Bader_charge_e": 0.78, "segregation_energy_eV": -0.29}}, {"form": "in place of Si, 3.8 Å from the plane", "such_places_per_nm2": 1.7, "r²SCAN+rVV10": {"site_without_the_guest": {"neighbours": "5 Si at a mean 2.56 Å and 4 Ti at a mean 2.69 Å", "Voronoi_volume_A3": 13.9}, "guest_to_neighbours_A": {"Si": [2.44, 2.57, 2.6, 2.64, 2.69, 2.98], "Ti": [2.62, 2.7, 2.83, 2.89]}, "guest_Voronoi_volume_A3": 14.4, "largest_move_of_the_host_A": 0.16, "guest_Bader_charge_e": 1.32, "segregation_energy_eV": -0.28}}, {"form": "in place of Si, 3.8 Å from the plane", "such_places_per_nm2": 1.7, "r²SCAN+rVV10": {"site_without_the_guest": {"neighbours": "5 Si at a mean 2.55 Å and 4 Ti at a mean 2.67 Å", "Voronoi_volume_A3": 13.7}, "guest_to_neighbours_A": {"Si": [2.5, 2.58, 2.59, 2.66, 2.67, 2.94, 3.1], "Ti": [2.63, 2.71, 2.82, 2.83]}, "guest_Voronoi_volume_A3": 14.4, "largest_move_of_the_host_A": 0.25, "guest_Bader_charge_e": 1.28, "segregation_energy_eV": -0.24}}, {"form": "in place of Si, 1.6 Å from the plane (the roomiest site)", "such_places_per_nm2": 1.7, "r²SCAN+rVV10": {"site_without_the_guest": {"neighbours": "5 Si at a mean 2.84 Å, 3 Ti at a mean 2.59 Å and 9 C at a mean 3.70 Å", "Voronoi_volume_A3": 18.5}, "guest_off_that_site_A": 0.34, "guest_to_neighbours_A": {"Si": [2.57, 2.71, 2.84, 2.86, 3.04, 3.17], "Ti": [2.7, 2.73, 2.9], "C": [3.41, 3.45, 3.45, 3.51, 3.59, 3.63, 3.97, 4.05, 4.06, 4.12]}, "guest_Voronoi_volume_A3": 19.0, "largest_move_of_the_host_A": 0.15, "guest_Bader_charge_e": 0.74, "segregation_energy_eV": -0.23}}, {"form": "in place of Si, 3.8 Å from the plane (the tightest site)", "such_places_per_nm2": 1.7, "r²SCAN+rVV10": {"site_without_the_guest": {"neighbours": "5 Si at a mean 2.58 Å and 5 Ti at a mean 2.68 Å", "Voronoi_volume_A3": 13.5}, "guest_to_neighbours_A": {"Si": [2.46, 2.56, 2.61, 2.63, 2.66], "Ti": [2.6, 2.68, 2.8, 2.83, 2.84]}, "guest_Voronoi_volume_A3": 14.0, "largest_move_of_the_host_A": 0.18, "guest_Bader_charge_e": 1.33, "segregation_energy_eV": -0.16}}], "lowest_form": {"segregation_energy_eV": {"r²SCAN+rVV10": -0.58, "rev-vdW-DF2": -0.57, "RPBE+D4": -0.8}, "agreement": "The methods agree on the sign. In r²SCAN+rVV10, rev-vdW-DF2 and RPBE+D4 the interface binds the guest. They span 0.23 eV, or 29% of the largest."}, "cohesion": {"method": "The cell is parted between its two materials by 13 Å of vacuum, with a dipole correction, and relaxed. The change in the work of separation is the guest's energy on the faces less that in its lowest form at the interface (Rice and Wang's measure), so a positive one strengthens it and a negative one embrittles it. This is ideal brittle parting, with no plasticity, and it matters only as far as the guest gathers there. r²SCAN+rVV10 relaxed 7 of the potential's forms on the faces. The two materials stay joined at the cell's second interface.", "lab_check": "This sort missed its lab check, of the sign of a guest's effect on adhesion. With the guest in the lowest form that counted on either face, r²SCAN (in some cases r²SCAN+rVV10) had the right sign in 12 of 13 cases where it lowers a measured adhesion, and in 6 of 11 where it raises one (3 of 11 before we found values on oxides' faces unsound, and stopped counting them). With the guest kept on the wire's face those were 9 of 13 and 9 of 11. Most of the measurements are loose, and a bare face can be far more reactive than a real one.", "doubts": ["Some of these results are doubtful; see the notes after them."], "with_the_guest_on_the_face_of_the_wire": {"form": "in place of Si, 0.5 Å beneath the outermost plane of the face of TiSi2, though open to the vacuum", "r²SCAN+rVV10": {"site_without_the_guest": {"neighbours": "5 Si at a mean 2.66 Å and 2 Ti at a mean 2.63 Å"}, "guest_to_neighbours_A": {"Si": [2.54, 2.56, 2.69, 2.81, 2.87, 2.98, 3.12], "Ti": [2.72, 2.85]}, "largest_move_of_the_host_A": 0.21, "guest_Bader_charge_e": 0.97, "change_in_work_function_eV": 0.01, "segregation_energy_eV": -0.51}, "change_in_work_of_separation_eV_per_guest": {"r²SCAN+rVV10": 0.07, "rev-vdW-DF2": 0.08, "RPBE+D4": 0.09}, "at_this_coverage": {"r²SCAN+rVV10": {"J_m2": 0.02, "percent_of_the_clean_work": 3.4}}, "agreement": "The methods agree on the sign. In r²SCAN+rVV10, rev-vdW-DF2 and RPBE+D4 it raises the work of this parting, which may not be the easiest. They span 0.02 eV, or 22% of the largest."}, "with_the_guest_on_the_face_of_the_other_material": "No form there counted, so there's no value, though that parting may be the easier one.", "notes_on_the_results": {"doubts": ["So its faces are metastable, and the value of a guest that disturbs them is unsure by up to about 0.4 eV."]}}, "structure": {"about": "The lowest form at the interface, relaxed in r²SCAN+rVV10, in Å, from the guest outwards. The interface is normal to z.", "cell": [[7.103, 4.125, 0.0], [-7.145, 4.125, 0.0], [0.772, -0.391, 22.646]], "atoms": "Al 0.00 0.00 0.00; Si 0.18 1.40 -2.06; Si 0.10 -1.49 -2.06; Si -0.03 2.68 0.10; Si 0.24 -2.70 0.12; Ti 2.17 -1.15 1.21; Si 2.48 1.29 0.19; Si -2.34 -1.55 0.04; Ti -2.26 -0.03 -1.96; Ti 2.52 -0.11 -1.99; C -0.17 0.12 3.47; C 1.02 -0.57 3.35; C -1.35 -0.57 3.42; Si -3.25 1.88 -0.23; C -0.17 1.49 3.48; C 1.03 -1.95 3.26; C 2.21 0.12 3.29; Si -2.16 2.80 -2.06; Si -2.23 -2.77 -2.04; Si 2.48 2.59 -1.99; C -1.34 -1.95 3.39; C -2.53 0.12 3.30; C 1.01 2.18 3.41; C -1.36 2.18 3.39; C 2.20 1.50 3.34; C -0.16 -2.64 3.36; Si -1.05 -0.71 -4.14; Si 1.29 0.59 -4.16; C -2.54 1.49 3.27; C 2.22 -2.64 3.13; C 3.40 -0.57 3.19; Ti -4.73 -0.16 0.13; Ti -1.07 2.00 -4.17; Ti 1.33 -2.12 -4.17; C -2.52 -2.63 3.31; C -3.72 -0.58 3.21; Ti 4.95 0.05 0.17; C 3.42 -1.95 3.16; C -0.14 -4.01 3.35; Si -4.69 1.26 -2.04; C -3.72 -1.95 3.30; Si -3.46 0.61 -4.12; Si 3.71 -0.74 -4.14; C 4.60 0.12 3.23; Ti -3.43 -2.14 -4.16; C -4.92 0.10 3.14; Si -1.09 0.61 -6.29; Si 1.36 -0.74 -6.28; C -0.26 0.22 6.66; C 5.78 -0.57 3.32; Ti -1.04 -2.12 -6.28; Ti 1.31 2.00 -6.29; C -0.25 -1.15 6.65; C 0.92 0.91 6.65; C -1.45 0.91 6.65; C 2.11 0.22 6.59; C 0.94 -1.84 6.61; C -6.10 -0.57 3.30; C 2.12 -1.15 6.57; C -1.44 -1.84 6.65; C 0.92 2.28 6.66; C -2.64 0.22 6.60; Si -5.75 -0.75 -4.16; Si -3.39 -0.73 -6.27; C -1.46 2.28 6.65; C -2.63 -1.15 6.62; Si -1.04 3.40 -6.29; Ti -6.97 -0.04 -2.02; Si 3.67 0.60 -6.28; C -0.27 2.97 6.68; Si 6.04 0.62 -4.17; C 3.30 0.91 6.59; Ti -3.44 1.99 -6.27; C 0.94 -3.22 6.63; C -1.43 -3.22 6.64; C 3.31 -1.84 6.55; C -3.82 0.91 6.57; C -0.24 -3.90 6.66; C -3.81 -1.84 6.60; C 4.49 0.22 6.60; C 4.50 -1.15 6.59; C -5.01 0.22 6.60; C -5.00 -1.15 6.62; Ti 0.14 -0.06 -8.41; Si -5.84 0.60 -6.28; Si -2.21 1.32 -8.40; Si -2.27 -1.45 -8.40; Si 0.08 2.68 -8.41; Si 0.19 -2.81 -8.40; Si 2.54 1.31 -8.40; Si 2.48 -1.45 -8.40; Ti -4.61 -0.07 -8.40; Ti 4.88 -0.07 -8.41; Si -0.15 -1.19 10.01; Ti -0.29 1.61 9.96; Si 1.99 0.27 10.01; Si -2.78 0.28 10.01; Ti 2.11 -2.52 9.96; Ti -2.64 -2.51 9.96; Si 0.15 1.33 -10.53; Si 0.13 -1.46 -10.52; Si -0.39 -3.85 10.01; Ti -2.24 -0.06 -10.57; Ti 2.51 -0.07 -10.56; Si 4.58 -1.17 10.00; Si -2.27 2.67 -10.53; Si -2.21 -2.79 -10.52; Si -4.90 -1.19 10.01; Si -4.60 1.33 -10.52; Si -4.62 -1.46 -10.52; Ti -6.99 -0.07 -10.57"}, "run_times": ["r²SCAN+rVV10 stresses of the perfect crystal, for its lattice, in the DFT code (6 atoms): 131 s on 16 vCPUs (AMD EPYC).", "relaxations with the learned potential PET-MAD, which propose the guest's sites, 3 runs (96 to 111 atoms): 119 to 440 s each on 16 vCPUs (AMD EPYC).", "r²SCAN+rVV10 relaxation, 20 runs (96 to 111 atoms): 55 to 978 s each on 8 vCPUs (AMD EPYC, AMD EPYC 9755, Intel Xeon).", "r²SCAN+rVV10 single point, with a search for lower electronic states, in the DFT code, 13 runs (96 to 111 atoms): 380 to 2,269 s each on 8 vCPUs (AMD EPYC, AMD EPYC 9755, Intel Xeon).", "rev-vdW-DF2 stresses of the perfect crystal, for its lattice, in the DFT code (6 atoms): 64 s on 16 vCPUs (AMD EPYC).", "rev-vdW-DF2 single point, with a search for lower electronic states, in the DFT code, 6 runs (96 to 111 atoms): 273 to 693 s each on 8 vCPUs (AMD EPYC, AMD EPYC 9755, Intel Xeon).", "RPBE+D4 stresses of the perfect crystal, for its lattice, in the DFT code (6 atoms): 67 s on 16 vCPUs (AMD EPYC).", "RPBE+D4 single point, with a search for lower electronic states, in the DFT code, 6 runs (96 to 111 atoms): 158 to 545 s each on 8 vCPUs (AMD EPYC, Intel Xeon)."]}